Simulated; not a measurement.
{"formula": "NaTlPuBr6", "space_group": "P-31c", "property": "magnetic ground state among collinear orders", "method": {"name": "r²SCAN+U (U = 1 eV on Pu)", "program": "dft", "known_error": "Our tests don't give its error for the magnetic order of a compound of Np or Pu, and it can choose the wrong order, or give one to a crystal that really has none."}, "notes": ["The moments are spins alone, and a site's is that within a sphere whose radius is about 0.4 of its atom's shortest bond.", "The values with spin–orbit coupling rest on a further run, with no atom moved and the spins started along c. All the others leave it out. A small change in an actinide's spin doesn't show that the coupling matters little.", "The moments on plutonium are the spins alone, without the orbital moment, which opposes the spin and is usually as large or larger. The real moments on plutonium, and their order, may be quite different, or they may vanish. With five 5f electrons plutonium's real moment is about 1 μB at most, and with six it is zero, so a larger spin here doesn't mean a larger real moment."], "caution": "Some of these results are doubtful; see the notes after them.", "structure": {"cell": {"a": 7.378, "c": 14.237}, "sites": [["Na", "2c", "1/3", "2/3", 0.25], ["Tl", "2b", 0, 0, 0], ["Pu", "2d", "2/3", "1/3", 0.25], ["Br", "12i", 0.0207, 0.3761, 0.6343]], "relaxed_in": "r²SCAN+U (U = 1 eV on Pu)", "starting_structure": "a calculated one from the Alexandria database"}, "values": {"magnetic_order": "ferromagnetic", "kind_of_order_is_decided_in_this_method": false, "net_moment_μB_per_formula_unit": 4.0, "magnetisation_T": 0.14, "site_moments_μB": {"Pu": 4.04, "Br": -0.04}, "with_spin_orbit": {"sizes_of_spin_moments_μB": {"Pu": 3.83}, "net_spin_moment_μB_per_formula_unit": 3.86}, "without_it_on_the_same_k_points": {"sizes_of_spin_moments_μB": {"Pu": 4.04}, "net_spin_moment_μB_per_formula_unit": 4.0}, "list_of_orders": [{"order": "parallel spins", "energy_meV_per_magnetic_atom": 0}, {"order": "spins opposed in none of the Pu–Pu pairs at 7.38 Å and half at 8.30 Å", "energy_meV_per_magnetic_atom": 0.2}, {"order": "spins opposed in 2/3 of the Pu–Pu pairs at 7.38 Å and 2/3 at 8.30 Å", "energy_meV_per_magnetic_atom": 0.3}, {"order": "spins opposed in none of the Pu–Pu pairs at 7.38 Å and all at 8.30 Å", "energy_meV_per_magnetic_atom": 0.4}]}, "ground_state": {"method": "r²SCAN+U", "program": "dft", "energy_above_hull_meV_per_atom": 21}, "notes_on_the_results": {"notes": ["By their coarse meshes of k-points, the list's energies can be several meV off.", "The magnetic order is undecided, since the lowest states are too close to rank with confidence. One of them has opposed spins and no net moment, and the values are for another. The spins lie 7.4 Å or more apart and hardly couple, so they would be paramagnetic at all but the lowest temperatures.", "This is the lowest state found from six collinear starts. The list's distances and energies, per Pu, are from rougher runs with fewer k-points, on the structure relaxed from parallel spins. The gap depends on the order: in r²SCAN+U and on the same k-points, another state, with opposed spins and no net moment, has a gap that is 0.07 eV wider. The list leaves out further states, from +0.4 up.", "The electrons with a U may settle in several states, and this is the lowest that a search found in this cell. A run that starts from free atoms' orbitals, with high parallel spins, ends instead in another insulating state. That lies 23 meV per atom above the lowest state that a search of the orbitals finds, with both on a starting guess that a learned potential had relaxed and DFT hadn't."]}}